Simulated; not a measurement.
{"material": "amorphous Si₅₇H₃₀N₁₃ at 2.088 g/cm³", "family": "covalent amorphous films", "design": {"base": "Si", "second": "H", "second_percent": 30, "third": "N", "third_percent": 13, "fourth": null, "fourth_percent": 0, "packing": 91}, "nominal_atomic_percent": {"H": 30.0, "N": 13.0, "Si": 57.0}, "method": "One cell of this glass, which learned potentials quenched from the melt and DFT then relaxed. One cell's values scatter about the glass's. Springs hindered gas molecules from forming while it was hot, and where there is Si they also hinder any O from bonding to C or H. The density is an input. So fast a quench leaves far more dangling bonds than a real film has, and the composition may really crystallise or unmix. VASP then calculated the cells in r²SCAN+rVV10 at one k-point, without spin. A cell counts as relaxed if no force is over 0.15 eV/Å. A learned potential proposes how the ions follow a strain or a field, and directions in which it slides are pinned. That can leave one cell's modulus a fifth too high. The moduli are Voigt's averages, an upper bound. Neighbours are counted within 0.4 Å of the sum of their covalent radii but not across four-membered rings, and their means are over the atoms other than hydrogen. The mean bond length averages each kind of bond's median, and leaves out bonds to hydrogen. The formation energy is from the elements' crystals and molecules, whose runs had their own cutoff and k-meshes, with no correction. The electrons' responses are plain r²SCAN's. The spectrum is of independent electrons on a finer mesh, with the empty bands raised by HSE06's shift. The index is at 633 nm, from ε∞ in a finite field, with that spectrum's dispersion. A defect's absorption can pull a cell's index below √ε∞.", "check_against_measurements": {"summary": "Against measurements on deposited films, at their measured densities, this method's mean error, and its root-mean-square error in a change, were: Young's modulus 15% high and 31% (9 cases, and 4 with no value); index 31% high and 76% (10 cases, and 7 with no value); dielectric constant κ 4% low and 23% (13 cases, and 1 with no value). Over amorphous materials of all sorts, they were 1% high and 2% for 50 bond lengths, and 1% high and 13% for 53 coordination numbers. The index did no better than predicting no change. No formation energy or thermal conductivity was compared.", "properties": {"Young's modulus": {"bar": "missed, with an error in a change of 31%, against a bar of 22% and 143% for predicting no change", "least_change_taken_as_resolved": "37%"}, "dielectric constant κ": {"bar": "missed, with an error in a change of 23%, against a bar of 15% and 40% for predicting no change", "least_change_taken_as_resolved": "27%"}, "mean bond length": {"bar": "missed, with an error in a change of 2.7% among films, against a bar of 2% and 22% for predicting no change", "least_change_taken_as_resolved": "4%"}, "mean coordination number": {"bar": "missed, with an error in a change of 13% (15% among films), against a bar of 10% and 69% for predicting no change", "least_change_taken_as_resolved": "17%"}}, "failed": {"refractive index": "an error in a change of 76%, against a bar of 3.5% and 18% for predicting no change"}}, "atoms_in_the_cell": {"H": 39, "N": 17, "Si": 74}, "density_g_per_cm3": 2.088, "youngs_modulus_gpa": 77.673, "mean_coordination": 3.813, "mean_bond_length_angstrom": 2.176, "formation_energy_ev_per_atom": -0.075, "pressure_gpa": 1.003, "static_dielectric_constant": 11.044, "refractive_index": 3.104, "bulk_modulus_gpa": 46.893, "shear_modulus_gpa": 31.731, "electronic_dielectric_constant": 8.955, "hse06_gap_between_levels_at_gamma_ev": 0.586, "failures": [], "structure_from_the_learned_potential": {"cubic_cell_side_angstrom": 12.328, "positions_angstrom": {"H": [[1.117, 1.787, 2.109], [11.511, 1.19, 11.051], [1.626, 6.786, 0.909], [4.721, 1.665, 8.547], [8.152, 10.431, 9.747], [3.314, 9.84, 0.193], [2.991, 5.941, 0.529], [2.609, 0.963, 6.432], [11.567, 3.804, 9.928], [4.34, 3.756, 11.521], [2.916, 3.32, 2.917], [4.35, 10.614, 8.094], [7.812, 5.975, 8.919], [2.386, 4.761, 10.085], [1.488, 1.719, 8.495], [2.715, 7.488, 11.208], [1.063, 4.043, 1.157], [0.647, 7.005, 10.597], [4.886, 5.339, 9.724], [12.285, 11.604, 10.546], [5.664, 6.352, 11.569], [1.482, 4.527, 7.89], [11.353, 5.874, 9.334], [5.358, 9.215, 4.107], [11.191, 4.605, 7.658], [10.61, 12.183, 9.194], [3.615, 3.678, 8.329], [5.737, 9.036, 8.203], [4.046, 10.867, 2.226], [4.559, 4.643, 1.407], [5.308, 8.246, 2.506], [6.61, 7.534, 9.721], [5.117, 6.042, 3.386], [5.719, 3.249, 9.054], [9.678, 4.902, 10.388], [2.781, 1.742, 10.713], [9.634, 6.37, 7.891], [10.947, 5.586, 11.92], [0.749, 0.252, 12.198]], "N": [[7.23, 0.407, 12.171], [1.712, 0.131, 0.158], [7.911, 3.051, 11.072], [9.405, 2.975, 8.688], [2.459, 6.35, 1.286], [5.926, 10.367, 0.496], [2.999, 11.622, 9.971], [8.097, 0.728, 9.546], [4.506, 8.282, 1.88], [5.815, 11.404, 10.134], [4.162, 6.259, 3.666], [4.405, 0.315, 12.199], [4.781, 0.738, 8.14], [7.093, 11.541, 7.587], [7.094, 1.943, 7.177], [7.459, 5.077, 9.217], [9.538, 0.604, 6.979]], "Si": [[8.625, 4.029, 9.864], [0.188, 10.154, 10.819], [9.746, 9.471, 7.887], [8.517, 1.62, 8.125], [10.51, 11.065, 0.652], [1.428, 6.168, 5.423], [10.25, 5.105, 4.359], [2.22, 10.087, 9.61], [12.291, 2.158, 5.476], [8.954, 3.825, 5.632], [10.68, 8.979, 9.962], [12.195, 4.241, 2.026], [11.126, 0.043, 7.816], [2.735, 4.837, 8.642], [5.19, 12.169, 5.005], [7.912, 4.245, 3.402], [9.345, 9.324, 11.896], [8.497, 2.662, 1.866], [10.055, 7.319, 4.792], [4.458, 11.679, 9.083], [7.309, 11.544, 9.307], [11.601, 8.547, 3.511], [0.118, 4.345, 4.403], [5.835, 11.783, 11.815], [9.156, 7.424, 6.952], [11.079, 10.438, 4.763], [8.594, 11.261, 6.767], [5.914, 2.956, 3.893], [10.67, 8.163, 1.324], [10.707, 5.812, 1.053], [6.082, 0.542, 7.021], [4.692, 9.853, 5.27], [0.221, 1.853, 7.732], [11.108, 3.438, 8.566], [1.536, 9.733, 7.258], [6.813, 3.229, 6.018], [10.748, 2.439, 1.582], [8.35, 5.591, 1.444], [4.314, 1.389, 1.283], [12.216, 0.117, 4.289], [2.403, 9.842, 5.0], [3.598, 3.183, 4.235], [9.118, 11.458, 2.506], [10.448, 0.977, 12.083], [1.17, 7.439, 7.478], [6.953, 7.123, 6.116], [8.705, 10.421, 4.563], [5.785, 7.698, 10.946], [11.675, 10.305, 6.971], [5.826, 0.826, 2.969], [8.292, 1.347, 11.155], [3.37, 7.044, 8.16], [9.983, 1.743, 5.485], [5.173, 8.335, 7.026], [5.844, 4.698, 8.787], [3.56, 8.182, 10.201], [8.125, 7.924, 1.837], [10.333, 0.918, 3.294], [3.159, 0.99, 5.053], [4.399, 9.864, 1.196], [2.928, 0.383, 11.298], [7.326, 3.798, 0.227], [7.961, 8.167, 4.182], [1.984, 11.798, 3.71], [3.267, 7.222, 2.516], [0.186, 9.821, 0.891], [7.015, 9.034, 0.082], [7.611, 0.533, 1.567], [5.633, 5.189, 6.5], [12.074, 7.146, 9.422], [5.001, 3.549, 0.513], [2.114, 0.748, 1.735], [3.654, 5.366, 5.088], [1.524, 7.964, 3.9]]}}, "structure_relaxed_by_dft": {"cubic_cell_side_angstrom": 12.328, "positions_angstrom": {"H": [[1.09, 1.754, 2.095], [11.501, 1.288, 11.136], [1.601, 6.767, 0.913], [4.738, 1.692, 8.536], [8.189, 10.437, 9.762], [3.286, 9.779, 0.223], [2.93, 5.831, 0.553], [2.528, 0.731, 6.469], [11.582, 3.811, 9.946], [4.202, 3.833, 11.594], [2.79, 3.256, 3.042], [4.376, 10.646, 8.035], [7.826, 6.018, 8.933], [2.415, 4.658, 10.059], [1.509, 1.707, 8.483], [2.736, 7.487, 11.278], [1.055, 3.919, 1.156], [0.729, 7.136, 10.558], [4.893, 5.353, 9.673], [12.275, 11.631, 10.478], [5.65, 6.345, 11.566], [1.458, 4.534, 7.864], [11.426, 5.849, 9.427], [5.427, 9.153, 4.183], [11.188, 4.651, 7.683], [10.597, 12.236, 9.216], [3.625, 3.675, 8.204], [5.687, 9.078, 8.304], [4.087, 10.845, 2.233], [4.55, 4.573, 1.514], [5.306, 8.229, 2.56], [6.595, 7.529, 9.697], [5.131, 6.011, 3.392], [5.752, 3.267, 8.991], [9.694, 4.922, 10.395], [2.787, 1.735, 10.666], [9.663, 6.368, 7.935], [11.198, 5.65, 11.886], [0.714, 0.283, 12.149]], "N": [[7.206, 0.426, 12.17], [1.676, 0.133, 0.114], [7.879, 3.065, 11.037], [9.427, 2.987, 8.695], [2.446, 6.345, 1.279], [5.917, 10.34, 0.467], [3.002, 11.606, 9.939], [8.111, 0.741, 9.537], [4.52, 8.253, 1.908], [5.824, 11.419, 10.114], [4.164, 6.206, 3.66], [4.379, 0.29, 12.175], [4.814, 0.764, 8.13], [7.115, 11.546, 7.583], [7.133, 1.944, 7.135], [7.477, 5.104, 9.198], [9.56, 0.618, 6.962]], "Si": [[8.634, 4.052, 9.853], [0.172, 10.179, 10.778], [9.759, 9.47, 7.887], [8.539, 1.641, 8.116], [10.497, 11.143, 0.648], [1.442, 6.154, 5.444], [10.271, 5.152, 4.112], [2.233, 10.059, 9.598], [12.313, 2.201, 5.482], [8.922, 3.858, 5.373], [10.668, 8.976, 9.969], [12.222, 4.233, 2.046], [11.132, 0.082, 7.841], [2.731, 4.801, 8.61], [5.188, 12.112, 5.02], [7.584, 4.305, 3.403], [9.345, 9.41, 11.894], [8.339, 2.732, 1.899], [10.099, 7.29, 4.839], [4.472, 11.697, 9.054], [7.333, 11.546, 9.306], [11.617, 8.559, 3.597], [0.127, 4.384, 4.437], [5.824, 11.774, 11.804], [9.172, 7.408, 6.986], [11.156, 10.506, 4.792], [8.602, 11.267, 6.739], [5.771, 2.826, 3.95], [10.675, 8.139, 1.416], [10.78, 5.798, 1.0], [6.11, 0.549, 7.003], [4.691, 9.801, 5.307], [0.237, 1.891, 7.735], [11.122, 3.467, 8.577], [1.551, 9.735, 7.251], [6.842, 3.236, 5.98], [10.617, 2.527, 1.667], [8.437, 5.559, 1.428], [4.288, 1.377, 1.258], [12.296, 0.17, 4.271], [2.41, 9.821, 4.976], [3.496, 3.111, 4.35], [9.095, 11.496, 2.494], [10.413, 1.056, 12.139], [1.161, 7.443, 7.461], [6.963, 7.18, 6.158], [8.772, 10.421, 4.546], [5.793, 7.692, 10.939], [11.694, 10.332, 7.011], [5.744, 0.741, 2.961], [8.274, 1.367, 11.151], [3.349, 7.03, 8.194], [9.991, 1.765, 5.431], [5.169, 8.352, 7.117], [5.869, 4.722, 8.748], [3.557, 8.157, 10.236], [8.199, 7.903, 1.824], [10.399, 0.885, 3.282], [3.123, 0.894, 5.114], [4.402, 9.828, 1.199], [2.906, 0.376, 11.261], [7.289, 3.841, 0.186], [8.031, 8.159, 4.215], [2.014, 11.756, 3.651], [3.274, 7.179, 2.517], [0.14, 9.843, 0.831], [7.044, 9.031, 0.079], [7.561, 0.568, 1.582], [5.689, 5.209, 6.45], [12.091, 7.156, 9.42], [4.966, 3.553, 0.52], [2.091, 0.731, 1.701], [3.673, 5.345, 5.112], [1.531, 7.94, 3.908]]}}, "run_times": ["melt and quenches on learned NEPs in LAMMPS, and an anneal on PET-MAD-S 1.6, 6 runs (126 to 130 atoms): 3,406 to 6,009 s each on 4 vCPUs (AMD EPYC, Intel Xeon).", "r²SCAN+rVV10 relaxation in VASP, 6 runs (126 to 130 atoms): 781 to 1,243 s each on 16 vCPUs (AMD EPYC).", "r²SCAN response to a field in VASP, 4 runs (126 to 130 atoms): 1,390 to 3,103 s each on 16 vCPUs (AMD EPYC, Intel Xeon).", "r²SCAN+rVV10 force constants in VASP, 4 runs (126 to 130 atoms): 647 to 1,317 s each on 16 vCPUs (AMD EPYC, Intel Xeon).", "r²SCAN+rVV10 elastic constants in VASP, 6 runs (126 to 130 atoms): 833 to 1,875 s each on 16 vCPUs (AMD EPYC, Intel Xeon).", "HSE06 levels in VASP, 4 runs (126 to 130 atoms): 123 to 176 s each on 16 vCPUs (AMD EPYC, Intel Xeon).", "r²SCAN optical spectrum in VASP, 4 runs (126 to 130 atoms): 391 to 1,211 s each on 16 vCPUs (AMD EPYC).", "r²SCAN response to a field in VASP (again, by damped steps, as the Born charges had missed their sum rule) (130 atoms): 8,927 s on 16 vCPUs (AMD EPYC)."]}